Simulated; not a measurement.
{"subject": "A step of wet etching: the Si–N bond of Si(CH₂SiH₃)(OH)₂–NHSiH₃, attacked in water by HF with H₃PO₄, with 3 further water molecules", "context": "The cluster is a free molecule that stands for one site of SiCN, with no lattice to hold it. The etchant is met in hot phosphoric acid with a fluoride. Clusters and etchants are crossed systematically, so this needn't be a workable etch, and one step's rate isn't a film's etch rate.", "cluster_smiles": "O[Si:1](O)(C[SiH3])[NH:2][SiH3]", "etchant_smiles": "[FH:3].OP(O)(O)=O", "numbered_atoms": "1 is the centre, 2 leaves it, and 3 or an atom like it attacks. Protons on N, O, S and halogens are free to move, so the names are of the starting forms.", "total_charge": 0, "method": {"search": "A learned potential (OrbMol-v2), with a correction for the solvent that we fitted to DFT, searched at random for the complexes, intermediates and saddles, with protons passing directly or by way of the other molecules. It kept only paths on which the named etchant breaks the named bond, though a water may bind the centre too, and which leave the cluster's other bonds whole. So an attack by another of the molecules, on another bond or on a capping group may be faster. Most of that search ran on a quicker network that we taught to copy the potential, which then refined the lowest. All structures are closed shells, so no path by way of radicals, or of the solid's own electrons and holes, was searched.", "structures_and_vibrations": "B3LYP-D4 in PySCF, in a C-PCM continuum of water with SMD's radii (but at least 2 Å for metals), then converged the lowest candidates, followed each saddle downhill to both its ends by relaxations in short steps, and gave the vibrations, by differences of its forces. Its basis is def2-SVP on H to F, and def2-TZVP on heavier atoms without the main groups' f functions, with diffuse functions on N, chalcogens and halogens. Every structure, vibration and energy here is from DFT or beyond. ", "energies": "Final energies are single points by PySCF, in the def2-TZVPD basis with density fitting, in SMD's continuum of water at 25 °C, with SMD18's radii for Br and I and at least 2 Å for each metal. Elements past Kr have def2's scalar-relativistic core potentials, and there is no other relativity, no spin–orbit coupling and no counterpoise correction. The second continuum is C-PCM, with 1.2 times the van der Waals radii (1.32 Å for H, and at least 2.4 Å for metals) and no surface tensions. The values in a vacuum are on the same structures. There most ions with two or more negative charges don't bind their last electrons, which only the basis holds in. CCSD(T) is a composite estimate of its basis limit in a vacuum, with ωB97M-V's solvation energy added: Hartree–Fock in quadruple zeta, MP2's correlation extrapolated from triple and quadruple zeta (both by PySCF), and Psi4's DLPNO-CCSD(T) less its local MP2 in triple zeta, with its normal cut-offs, but for a tight one on pairs and looser ones on triples. The bases are jun-cc-pV(n+d)Z for H, B to F and Al to Cl, cc-pwCVnZ for the d block, and aug-cc-pwCVnZ less its highest diffuse shell for the heavier p block, with core potentials from Cu on. The d block's outer cores and the heavier p block's d shells are correlated, and other cores are frozen. On 14 small reactions of ours, the local approximation was 0.014 eV (0.6% of their mean size) from canonical CCSD(T) on average, and at most 0.04 eV (3%), and bound every complex a little too weakly.", "charges_and_bond_orders": "Charges, Wiberg's bond orders (both in intrinsic atomic orbitals) and frontier levels are ωB97M-V's in SMD. Atoms are numbered by their lines in that point's own structure, and angles are in degrees.", "free_energies": "A free energy adds to each method's energy the zero-point and thermal terms of a rigid rotor and harmonic oscillator, with Grimme's free-rotor entropy for soft modes, at 1 mol/L. Each state is the lowest arrangement that was found for it, with no symmetry number or entropy of conformers, so values are for one bond. Changes of conformer and of hydrogen bonds, the moves of protons away from an intermediate's centre or within the reactants' and products' complexes, and a metal's uptake of water are all taken to be fast.", "barriers_and_rates": "The barrier is the largest rise in free energy along the path, from the separate reactants, their complex, or any intermediate that is reached before that rise's top. B3LYP-D4, with estimated thermal terms, judges which minima off the path are so reached. But where such a minimum seemed deep enough to raise the barrier, and its way in lay within about 30 kJ/mol of that top, ωB97M-V at 25 °C settles it for all methods. Every method's barrier is along the path that is lowest by ωB97M-V, which needn't be its own lowest. Rates are Eyring's, with no tunnelling or recrossing. The continuum is that of pure water at 25 °C at every temperature, which is a rough stand-in for a hot or concentrated bath, and its own entropy is counted in the energy. Bringing molecules together costs a gas's entropy here, so a barrier from the separate reactants probably grows too fast with temperature, by roughly 15 kJ/mol in 100 K, and these rates give no reliable activation energy."}, "known_errors": "These calculations missed their check against measurements, in every method. On 31 measured rates of molecules in water, ωB97M-V's barriers are 13 kJ/mol (17%) off on average, which is over a hundredfold in rate. It orders 49 of 53 clearly different pairs of molecules' rates rightly, but its differences are about as far off as the measured ones are large. Against 19 etch rates of Si, Ge and their compounds, each taken as one site's barrier, it's 27 kJ/mol (30%) off, and orders only 16 of 21 clear pairs rightly, so it doesn't predict selectivities. Its 22 activation energies are 30 kJ/mol (51%) too low on average. No molecule tested an oxidation, fluoride's attack on Si, or any bond of Si or Ge but Si–O, and nothing tested HfO₂, ZrO₂, a low-k film or any III–V compound but AlN. For Si–N bonds, ωB97M-V's barriers are 38 kJ/mol (40%) too low on average against six etch rates of silicon nitride, and they wrongly make it faster than silica in dilute HF. In our own tests, three new searches in place of the one, with an earlier and less thorough way of following them up, moved 102 barriers by 4 kJ/mol (6%) on average, 13 of them by over 10, and by at most 26. Converging and vibrating the structures again in a triple-zeta basis on every atom moved 21 smaller cases' barriers by 1.2 kJ/mol (1.4%) on average, and by at most 4. The forces leave out the grid's response. Adding it, on a finer grid, moved 34 structures' free energies by 0.3 kJ/mol on average (0.4% of a typical barrier), and by at most 3.", "separate_reactants": {"about": "The zero of every level is the cluster alone at 1 mol/L, and the etchant together with its waters at 1 mol/L, each in the continuum. That leaves out the coming together of HF and H₃PO₄ from a dilute bath, whose free energy is +3 kJ/mol by ωB97M-V at 1 mol/L, from three waters round each.", "cluster": {"centre": "Si2", "centre's_charge": 1.8, "centre's_neighbours": [{"atoms": "Si2–N6", "group": "NH(Si), which leaves", "length_ang": 1.714, "bond_order": 0.77, "charge": -1.21, "hydrogen_bonds_accepted": 0}, {"atoms": "Si2–O1", "group": "OH", "length_ang": 1.656, "bond_order": 0.73, "charge": -0.91, "hydrogen_bonds_accepted": 0, "angle_from_the_leaving_atom": 102}, {"atoms": "Si2–O3", "group": "OH", "length_ang": 1.655, "bond_order": 0.76, "charge": -0.91, "hydrogen_bonds_accepted": 0, "angle_from_the_leaving_atom": 111}, {"atoms": "Si2–C4", "group": "CH₂(Si)", "length_ang": 1.851, "bond_order": 0.77, "charge": -1.14, "angle_from_the_leaving_atom": 115}], "highest_filled_eV": -9.756, "lowest_empty_eV": 0.785}, "etchant_with_its_waters": {"molecules": "H₃PO₄ + HF + 3 H₂O", "highest_filled_eV": -11.449}}, "mechanism": "associative: the centre takes a new group, and the bond breaks afterwards", "lowest_path_found": [{"point": "the reactants' complex", "molecules": "Si₃CH₁₂NO₂⁺ + H₃PO₄ + F⁻ + 3 H₂O", "free_energy_at_25_C_kJ_per_mol": {"ωB97M-V": 28.0, "PBE0-D3(BJ)": 15.5, "r²SCAN-D4": 16.2, "LC-ωPBE-D3(BJ)": 22.3, "ωB97M-V in C-PCM": 32.7}, "energy_without_thermal_terms_by_ωB97M-V_kJ_per_mol": -46.9, "centre": "Si2", "centre's_charge": 1.8, "centre's_neighbours": [{"atoms": "Si2–N6", "group": "NH₂(Si), which leaves", "length_ang": 1.842, "bond_order": 0.56, "charge": -0.98, "hydrogen_bonds_accepted": 0}, {"atoms": "Si2–O1", "group": "OH", "length_ang": 1.632, "bond_order": 0.78, "charge": -0.88, "hydrogen_bonds_accepted": 1, "angle_from_the_leaving_atom": 105}, {"atoms": "Si2–O3", "group": "OH", "length_ang": 1.612, "bond_order": 0.85, "charge": -0.92, "hydrogen_bonds_accepted": 0, "angle_from_the_leaving_atom": 106}, {"atoms": "Si2–C4", "group": "CH₂(Si)", "length_ang": 1.831, "bond_order": 0.83, "charge": -1.12, "angle_from_the_leaving_atom": 107}]}, {"point": "saddle 1", "what": "Between the two ends of its descents, Si2–F8 forms and H31 moves from F8 to O12.", "unstable_mode_per_cm": "222i", "that_mode_mostly_changes": ["O12–H31", "F8–H31", "Si2–F8"], "free_energy_at_25_C_kJ_per_mol": {"ωB97M-V": 44.0, "PBE0-D3(BJ)": 45.2, "r²SCAN-D4": 38.8, "LC-ωPBE-D3(BJ)": 46.5, "ωB97M-V in C-PCM": 52.9}, "energy_without_thermal_terms_by_ωB97M-V_kJ_per_mol": -32.3, "centre": "Si2", "centre's_charge": 1.77, "centre's_neighbours": [{"atoms": "Si2–N6", "group": "NH₂(Si), which leaves", "length_ang": 1.914, "bond_order": 0.48, "charge": -0.94, "hydrogen_bonds_accepted": 0}, {"atoms": "Si2–O1", "group": "OH", "length_ang": 1.645, "bond_order": 0.75, "charge": -0.88, "hydrogen_bonds_accepted": 1, "angle_from_the_leaving_atom": 97}, {"atoms": "Si2–O3", "group": "OH", "length_ang": 1.628, "bond_order": 0.81, "charge": -0.9, "hydrogen_bonds_accepted": 0, "angle_from_the_leaving_atom": 94}, {"atoms": "Si2–C4", "group": "CH₂(Si)", "length_ang": 1.842, "bond_order": 0.83, "charge": -1.1, "angle_from_the_leaving_atom": 99}, {"atoms": "Si2–F8", "group": "FH", "length_ang": 2.295, "bond_order": 0.17, "charge": -0.58, "hydrogen_bonds_accepted": 0, "angle_from_the_leaving_atom": 177}], "other_changing_bonds": [{"atoms": "F8–H31", "length_ang": 1.126, "bond_order": 0.41}, {"atoms": "O12–H31", "length_ang": 1.218, "bond_order": 0.41}]}, {"point": "intermediate 1", "what": "an adduct", "molecules": "Si₃CH₁₂NO₂F + H₃PO₄ + 3 H₂O", "free_energy_at_25_C_kJ_per_mol": {"ωB97M-V": -7.9, "PBE0-D3(BJ)": -6.0, "r²SCAN-D4": -11.1, "LC-ωPBE-D3(BJ)": -7.0, "ωB97M-V in C-PCM": -0.2}, "energy_without_thermal_terms_by_ωB97M-V_kJ_per_mol": -95.1, "centre": "Si2", "centre's_charge": 1.79, "centre's_neighbours": [{"atoms": "Si2–N6", "group": "NH₂(Si), which leaves", "length_ang": 2.043, "bond_order": 0.39, "charge": -0.94, "hydrogen_bonds_accepted": 0}, {"atoms": "Si2–O1", "group": "OH", "length_ang": 1.685, "bond_order": 0.69, "charge": -0.86, "hydrogen_bonds_accepted": 1, "angle_from_the_leaving_atom": 84}, {"atoms": "Si2–O3", "group": "OH", "length_ang": 1.678, "bond_order": 0.69, "charge": -0.86, "hydrogen_bonds_accepted": 1, "angle_from_the_leaving_atom": 86}, {"atoms": "Si2–C4", "group": "CH₂(Si)", "length_ang": 1.869, "bond_order": 0.77, "charge": -1.11, "angle_from_the_leaving_atom": 91}, {"atoms": "Si2–F8", "group": "F", "length_ang": 1.712, "bond_order": 0.51, "charge": -0.65, "hydrogen_bonds_accepted": 0, "angle_from_the_leaving_atom": 174}]}, {"point": "saddle 2", "what": "Between the two ends of its descents, Si2–N6 breaks.", "unstable_mode_per_cm": "59i", "that_mode_mostly_changes": ["Si2–N6"], "free_energy_at_25_C_kJ_per_mol": {"ωB97M-V": -2.9, "PBE0-D3(BJ)": 1.7, "r²SCAN-D4": -4.6, "LC-ωPBE-D3(BJ)": 3.9, "ωB97M-V in C-PCM": 2.1}, "energy_without_thermal_terms_by_ωB97M-V_kJ_per_mol": -78.5, "centre": "Si2", "centre's_charge": 1.88, "centre's_neighbours": [{"atoms": "Si2–N6", "group": "NH₂(Si), which leaves", "length_ang": 2.869, "bond_order": 0.08, "charge": -1.01, "hydrogen_bonds_accepted": 0}, {"atoms": "Si2–O1", "group": "OH", "length_ang": 1.65, "bond_order": 0.73, "charge": -0.86, "hydrogen_bonds_accepted": 1, "angle_from_the_leaving_atom": 76}, {"atoms": "Si2–O3", "group": "OH", "length_ang": 1.643, "bond_order": 0.74, "charge": -0.87, "hydrogen_bonds_accepted": 1, "angle_from_the_leaving_atom": 78}, {"atoms": "Si2–C4", "group": "CH₂(Si)", "length_ang": 1.843, "bond_order": 0.8, "charge": -1.12, "angle_from_the_leaving_atom": 79}, {"atoms": "Si2–F8", "group": "F", "length_ang": 1.642, "bond_order": 0.6, "charge": -0.6, "hydrogen_bonds_accepted": 0, "angle_from_the_leaving_atom": 177}]}, {"point": "the products' complex", "molecules": "Si₂CH₇O₂F + H₂PO₄⁻ + SiH₆N⁺ + 3 H₂O", "free_energy_at_25_C_kJ_per_mol": {"ωB97M-V": -54.9, "PBE0-D3(BJ)": -59.7, "r²SCAN-D4": -63.9, "LC-ωPBE-D3(BJ)": -53.1, "ωB97M-V in C-PCM": -52.1}, "energy_without_thermal_terms_by_ωB97M-V_kJ_per_mol": -129.5, "centre": "Si2", "centre's_charge": 1.88, "centre's_neighbours": [{"atoms": "Si2–N6", "group": "NH₃(Si), which leaves", "length_ang": 4.142, "bond_order": 0, "charge": -0.79, "hydrogen_bonds_accepted": 0}, {"atoms": "Si2–O1", "group": "OH", "length_ang": 1.628, "bond_order": 0.8, "charge": -0.93, "hydrogen_bonds_accepted": 0}, {"atoms": "Si2–O3", "group": "OH", "length_ang": 1.63, "bond_order": 0.77, "charge": -0.92, "hydrogen_bonds_accepted": 1}, {"atoms": "Si2–C4", "group": "CH₂(Si)", "length_ang": 1.837, "bond_order": 0.8, "charge": -1.14}, {"atoms": "Si2–F8", "group": "F", "length_ang": 1.63, "bond_order": 0.61, "charge": -0.59, "hydrogen_bonds_accepted": 0}], "imaginary_modes_counted_as_real_per_cm": ["16i"]}], "barrier": {"at_25_C_kJ_per_mol": {"ωB97M-V": 44.0, "PBE0-D3(BJ)": 45.2, "r²SCAN-D4": 38.8, "LC-ωPBE-D3(BJ)": 46.5, "ωB97M-V in C-PCM": 52.9}, "range_over_the_methods_kJ_per_mol": 14.1, "that_range_as_percent_of_ωB97M-V's_barrier": 32, "by_ωB97M-V_it_runs": "from the separate reactants to saddle 1", "its_parts_by_ωB97M-V_kJ_per_mol": {"energy_in_a_vacuum": 32.1, "the_continuum": -64.3, "zero_point_energy": 14.6, "thermal_enthalpy": -4.5, "minus_T_times_entropy": 66.1}, "the_same_rise_by_the_structures'_B3LYP-D4_kJ_per_mol": 38.2}, "rates": [{"celsius": 25, "barrier_by_ωB97M-V_kJ_per_mol": 44.0, "log10_of_the_rate_per_second_with_1_mol_per_L_of_etchant_with_its_parts_together": {"ωB97M-V": 5.1, "PBE0-D3(BJ)": 4.9, "r²SCAN-D4": 6.0, "LC-ωPBE-D3(BJ)": 4.6, "ωB97M-V in C-PCM": 3.5}}, {"celsius": 80, "barrier_by_ωB97M-V_kJ_per_mol": 56.4, "log10_of_the_rate_per_second_with_1_mol_per_L_of_etchant_with_its_parts_together": {"ωB97M-V": 4.5, "PBE0-D3(BJ)": 4.4, "r²SCAN-D4": 5.3, "LC-ωPBE-D3(BJ)": 4.1, "ωB97M-V in C-PCM": 3.2}}, {"celsius": 160, "barrier_by_ωB97M-V_kJ_per_mol": 74.6, "log10_of_the_rate_per_second_with_1_mol_per_L_of_etchant_with_its_parts_together": {"ωB97M-V": 4.0, "PBE0-D3(BJ)": 3.8, "r²SCAN-D4": 4.6, "LC-ωPBE-D3(BJ)": 3.7, "ωB97M-V in C-PCM": 2.9}}], "net_reaction": {"about": "That bond's reaction with the neutral reagent, between separate molecules in the continuum with no explicit water, each at 1 mol/L but for water, which is pure. Against eight measured equilibria, ωB97M-V's net reactions are 28 kJ/mol (109%) too favourable for the four in which HF replaces a borate's OH, and 6 (47%) off on average for the rest. Against the NBS tables (Wagman et al., J. Phys. Chem. Ref. Data 11, Suppl. 2, 1982), ωB97M-V in SMD hydrates a lone HF 14 kJ/mol (43%) too weakly, and a water 4 kJ/mol (16%) too strongly, which by itself makes the side with HF too high.", "smiles": "F + O[Si](O)(C[SiH3])N[SiH3] >> N[SiH3] + O[Si](O)(F)C[SiH3]", "free_energy_at_25_C_kJ_per_mol": {"ωB97M-V": -76.6, "PBE0-D3(BJ)": -71.6, "r²SCAN-D4": -81.1, "LC-ωPBE-D3(BJ)": -70.3, "CCSD(T)": -75.4, "ωB97M-V in C-PCM": -78.3}, "energy_without_thermal_terms_by_ωB97M-V_kJ_per_mol": -68.1}, "starts_in_the_search": 10393, "series": ["Si(OH)₂R–NHSiH₃, in which what changes is the group R on the centre", "Si(CH₂SiH₃)(OH)₂–NHSiH₃ with each etchant"], "structures_ang": {"the separate cluster": ["O 1.724 0.617 -0.516", "Si 0.727 -0.699 -0.399", "O 1.477 -2.098 -0.866", "C -0.741 -0.536 -1.515", "Si -1.819 0.973 -1.259", "N 0.370 -0.731 1.277", "Si 0.544 0.531 2.450", "H 1.904 0.996 -1.389", "H 2.237 -2.396 -0.343", "H -1.373 -1.432 -1.381", "H -0.397 -0.545 -2.565", "H -2.964 0.970 -2.208", "H -1.047 2.224 -1.479", "H -2.369 1.009 0.122", "H -0.027 -1.601 1.632", "H 0.018 1.818 1.931", "H -0.223 0.139 3.658", "H 1.958 0.762 2.850"], "the reactants' complex": ["O -0.966 0.810 0.166", "Si -1.057 -0.803 0.393", "O -0.479 -1.330 1.804", "C -2.756 -1.406 0.071", "Si -4.084 -0.927 1.313", "N 0.037 -1.529 -0.899", "Si 0.765 -3.175 -0.589", "F 2.062 0.046 -1.383", "O 0.594 3.735 -1.277", "P 0.233 2.883 -2.557", "O -0.037 3.764 -3.712", "O 1.420 1.906 -2.848", "O -1.042 2.017 -2.201", "O 2.974 0.795 0.898", "O 1.907 -0.865 2.755", "O 0.896 2.447 1.007", "H -1.031 1.541 -1.321", "H 0.445 -1.137 2.161", "H -3.066 -1.030 -0.921", "H -2.730 -2.508 0.005", "H -3.781 -1.500 2.648", "H -4.173 0.549 1.441", "H -5.402 -1.443 0.865", "H 0.852 -0.855 -1.092", "H 1.318 -3.627 -1.881", "H 1.811 -2.972 0.427", "H -0.324 -4.050 -0.115", "H 0.793 2.947 1.831", "H 0.740 3.248 -0.409", "H -0.480 -1.548 -1.791", "H 1.655 1.139 -2.191", "H 3.902 1.071 0.858", "H 2.723 0.480 -0.018", "H 2.389 -0.300 2.101", "H 2.406 -1.696 2.794", "H -0.264 1.387 0.594", "H 1.750 1.938 1.071"], "saddle 1": ["O -0.764 0.333 0.718", "Si -0.786 -1.219 0.174", "O 0.643 -2.000 0.196", "C -2.177 -1.712 -0.929", "Si -3.568 -0.466 -1.125", "N -1.400 -2.021 1.800", "Si -0.165 -2.167 3.138", "F 0.042 -0.313 -1.765", "O 1.237 3.398 -0.130", "P 0.153 3.129 -1.262", "O -0.084 4.386 -2.011", "O 0.634 1.927 -2.100", "O -1.184 2.687 -0.518", "O 3.241 1.080 -2.342", "O 2.911 -0.595 -0.251", "O 1.675 1.214 1.323", "H -1.129 1.796 -0.075", "H 1.458 -1.535 -0.122", "H -1.783 -1.928 -1.934", "H -2.622 -2.645 -0.542", "H -4.088 -0.047 0.202", "H -3.102 0.740 -1.851", "H -4.684 -1.077 -1.891", "H -1.780 -2.957 1.599", "H -0.932 -2.274 4.395", "H 0.607 -3.392 2.870", "H 0.657 -0.946 3.111", "H 1.993 1.276 2.237", "H 1.463 2.600 0.432", "H -2.216 -1.487 2.133", "H 0.298 0.776 -1.890", "H 3.882 1.781 -2.145", "H 2.358 1.516 -2.294", "H 3.740 -1.040 -0.020", "H 3.107 -0.032 -1.049", "H 0.115 0.663 1.060", "H 2.251 0.552 0.858"], "intermediate 1": ["O -0.195 -1.199 -1.878", "Si 0.235 -1.414 -0.263", "O 0.687 -0.066 0.629", "C -0.039 -3.026 0.640", "Si 0.487 -2.963 2.437", "N -1.687 -0.825 0.103", "Si -2.970 -1.502 -0.960", "F 1.858 -1.773 -0.674", "O -0.430 1.978 1.718", "P -1.095 3.033 0.755", "O 0.057 3.890 0.103", "O -1.792 2.223 -0.401", "O -2.039 3.899 1.493", "O 1.907 2.598 -1.244", "O -0.381 1.537 -2.398", "O 3.226 0.925 0.487", "H 0.481 -1.496 -2.506", "H 1.646 0.160 0.609", "H 0.560 -3.813 0.154", "H -1.089 -3.358 0.618", "H -0.336 -1.981 3.193", "H 1.913 -2.567 2.568", "H 0.319 -4.290 3.087", "H -1.895 -1.010 1.091", "H -2.623 -2.892 -1.316", "H -4.240 -1.483 -0.199", "H -3.074 -0.634 -2.147", "H 3.567 1.347 1.292", "H -0.002 1.165 1.279", "H 0.784 3.393 -0.391", "H -1.728 0.202 0.023", "H 0.512 1.851 -2.125", "H 2.526 3.169 -1.724", "H -0.339 0.556 -2.317", "H -1.221 1.972 -1.232", "H 2.457 2.019 -0.662", "H 3.952 0.372 0.158"], "saddle 2": ["O 0.055 -1.260 -1.817", "Si 0.733 -1.540 -0.339", "O 0.916 -0.147 0.512", "C 0.181 -3.014 0.620", "Si 0.284 -2.872 2.490", "N -1.989 -0.846 0.243", "Si -3.026 -1.471 -1.002", "F 2.285 -1.899 -0.737", "O -0.419 1.750 1.728", "P -1.078 2.923 0.900", "O 0.083 3.823 0.327", "O -1.828 2.272 -0.316", "O -1.979 3.716 1.761", "O 1.806 2.739 -1.325", "O -0.440 1.442 -2.279", "O 3.273 1.117 0.313", "H 0.468 -1.683 -2.586", "H 1.813 0.282 0.460", "H 0.830 -3.855 0.317", "H -0.849 -3.294 0.351", "H 1.657 -2.497 2.914", "H -0.059 -4.174 3.119", "H -0.661 -1.846 2.998", "H -2.143 -1.207 1.185", "H -2.642 -2.869 -1.318", "H -4.469 -1.494 -0.623", "H -2.883 -0.614 -2.200", "H 3.604 1.529 1.128", "H 0.041 1.014 1.219", "H 0.750 3.398 -0.303", "H -1.976 0.173 0.294", "H 0.435 1.850 -2.084", "H 2.337 3.374 -1.830", "H -0.301 0.474 -2.175", "H -1.263 1.924 -1.113", "H 2.442 2.193 -0.802", "H 4.012 0.589 -0.030"], "the products' complex": ["O -0.751 0.076 -2.462", "Si -1.126 -1.184 -1.503", "O -0.768 -0.953 0.070", "C -2.901 -1.620 -1.689", "Si -4.175 -0.347 -1.162", "N -1.701 0.801 2.087", "Si -2.183 -0.233 3.505", "F -0.211 -2.439 -1.998", "O 1.400 2.166 -0.058", "P 1.715 1.277 1.231", "O 0.839 1.776 2.343", "O 3.220 1.591 1.635", "O 1.584 -0.191 0.861", "O 1.805 0.933 -2.395", "O 5.023 0.642 -0.058", "O 3.144 -1.029 -1.144", "H 0.181 0.415 -2.496", "H 0.168 -0.692 0.353", "H -3.085 -1.865 -2.750", "H -3.088 -2.543 -1.111", "H -5.547 -0.868 -1.394", "H -4.037 -0.030 0.282", "H -4.017 0.913 -1.934", "H -0.761 1.275 2.241", "H -2.337 0.681 4.652", "H -3.447 -0.895 3.134", "H -1.072 -1.186 3.680", "H 2.546 -0.862 -0.365", "H 1.602 1.739 -0.939", "H -2.388 1.528 1.850", "H -1.557 0.213 1.234", "H 3.919 1.231 1.005", "H 2.377 0.164 -2.139", "H 4.508 -0.069 -0.509", "H 5.749 0.185 0.394", "H 2.244 1.381 -3.134", "H 3.125 -1.982 -1.318"]}, "run_times": ["search by a learned potential (OrbMol-v2) plus a model of solvation (37 atoms): 1,149 s on 32 vCPUs (AMD EPYC).", "convergence of saddles, with the descents to their ends, by B3LYP-D4 in C-PCM water, in PySCF, 2 runs (37 atoms): 1,214 to 1,906 s each on 16 vCPUs (AMD EPYC).", "relaxation of the lowest candidates by B3LYP-D4 in C-PCM water, in PySCF, 3 runs (37 atoms): 953 to 1,227 s each on 16 vCPUs (AMD EPYC).", "vibrations by B3LYP-D4 in C-PCM water, in PySCF, 10 runs (37 atoms): 906 to 1,376 s each on 32 vCPUs (AMD EPYC, Intel Xeon).", "search by a learned potential (OrbMol-v2) plus a model of solvation, 3 runs (13 to 19 atoms): 39 to 689 s each on 16 vCPUs (AMD EPYC, Intel Xeon).", "relaxation of the lowest candidates by B3LYP-D4 in C-PCM water, in PySCF, 2 runs (18 to 19 atoms): 223 to 320 s each on 8 vCPUs (AMD EPYC).", "vibrations by B3LYP-D4 in C-PCM water, in PySCF, 2 runs (18 to 19 atoms): 230 to 299 s each on 16 vCPUs (AMD EPYC, Intel Xeon).", "search by a learned potential (OrbMol-v2) plus a model of solvation, 2 runs (2 to 7 atoms): 11 to 22 s each on 4 vCPUs (AMD EPYC).", "relaxation of the lowest candidates by B3LYP-D4 in C-PCM water, in PySCF, 3 runs (2 to 13 atoms): 12 to 165 s each on 4 vCPUs (AMD EPYC).", "vibrations by B3LYP-D4 in C-PCM water, in PySCF, 3 runs (2 to 13 atoms): 7 to 311 s each on 4 vCPUs (AMD EPYC).", "def2-TZVPD single points in PySCF, in four functionals in SMD water, and in ωB97M-V also in C-PCM and a vacuum, 5 runs (37 atoms): 1,423 to 1,697 s each on 8 vCPUs (AMD EPYC).", "def2-TZVPD single points in PySCF, in four functionals in SMD water, and in ωB97M-V also in C-PCM and a vacuum, 5 runs (2 to 19 atoms): 11 to 360 s each on 4 vCPUs (AMD EPYC, Intel Xeon)."]}